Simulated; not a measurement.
{"formula": "BaCrThN4", "space_group": "P2_1/m", "property": "effective masses", "method": {"name": "r²SCAN without spin–orbit coupling or phonons, as the bare bands' conductivity masses, averaged over each edge's carriers at 300 K", "program": "The DFT code and BoltzTraP2 26.3.1", "known_error": "We have no test on the bands of thorium, whose masses depend strongly on the functional."}, "notes": ["A carrier's mass is the harmonic mean over directions.", "The distance to the next band is the least at one k-point, among the states within 0.1 eV of the edge.", "In reality an actinide's 5f bands are much changed by spin–orbit coupling and by correlation, which are left out, so the figures for any edge that is made of them are only a rough guide.", "Coordinates of k are in the reciprocal axes of the conventional cell.", "The remaining notes are on the crystal's structure and ground state.", "The gap in r²SCAN is typically 20 to 30% too narrow, by our tests."], "values": {"electron_mass_mₑ": 1.8, "electron_masses_by_direction_mₑ": {"along b": 1.2, "at 4° from c": 1.3, "at 4° from the normal to the bc plane": 12}, "electron_density_of_states_mass_mₑ": 3.3, "effective_density_of_conduction_states_at_300_K_per_cm3": 1.5e+20, "conduction_bottom_at": "near k = (0.25, 0, −0.05)", "distance_to_the_next_conduction_band_eV": 0.28, "hole_mass_mₑ": 2.1, "hole_masses_by_direction_mₑ": {"at 4° from [101]": 1.3, "along b": 1.7, "at 10° from [10−1]": 15}, "hole_density_of_states_mass_mₑ": 6.0, "effective_density_of_valence_states_at_300_K_per_cm3": 3.7e+20, "valence_top_at": "near k = (0.04, 0.36, −0.04)", "distance_to_the_next_valence_band_eV": 0.0}, "structure": {"cell": {"a": 5.927, "b": 5.608, "c": 7.482, "beta": 106.68}, "sites": [["Ba", "2e", 0.2208, 0.25, 0.425], ["Cr", "2e", 0.7283, 0.25, 0.8245], ["Th", "2e", 0.2674, 0.25, 0.9429], ["N", "2e", 0.9105, 0.25, 0.0471], ["N", "2e", 0.9141, 0.25, 0.6827], ["N", "4f", 0.4583, 0.5088, 0.2022]], "relaxed_in": "r²SCAN", "starting_structure": "a calculated one from the Alexandria database"}, "ground_state": {"method": "r²SCAN", "program": "dft", "energy_above_hull_meV_per_atom": 6, "magnetic_order": "none"}, "run_times": {"this_property": ["r²SCAN single point with band energies, 5 runs (14 atoms, 36 k-points): from 9 s (bands at 74 k-points) to 33 s (bands at 320 k-points) on 16 vCPUs (Intel Xeon), summing to 2.1 min.", "r²SCAN single point with band energies, 2 runs (14 atoms, 36 k-points): 8 s (bands at 18 k-points) and 13 s (bands at 2 k-points) on 4 vCPUs.", "BoltzTraP2, band interpolation and Boltzmann transport (14 atoms, 5 bands, 604 irreducible k-points): 29 s on 4 vCPUs (AMD EPYC).", "Together these used 37 vCPU-minutes."]}}